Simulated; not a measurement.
{"formula": "Pa2SeBr8", "space_group": "C2/m", "property": "band gap", "method": {"name": "HSE06, without phonons or spin–orbit coupling, but for the values that name the coupling", "program": "dft", "known_error": "In our three tests on gaps that end in an empty f level, HSE06 without spin–orbit coupling lay 0 to 1.1 eV above the measured optical gap."}, "notes": ["The change that spin–orbit coupling makes to the gap is from HSE06 made self-consistent with it.", "Coordinates of k are in the reciprocal axes of the conventional cell.", "The remaining notes are on the crystal's structure and ground state.", "Few compounds of Pa have been made, so a missing competing phase is likelier than usual."], "caution": "The crystal's structure or ground state is in some doubt; see the notes after the results.", "values": {"band_gap_eV": 2.02, "gap_type": "direct", "valence_top_at": "zone-boundary point k = (0, 0, 0.5)", "conduction_bottom_at": "zone-boundary point k = (0, 0, 0.5)", "least_direct_gap_eV": 2.02, "band_gap_with_spin_orbit_eV": 1.77, "least_direct_gap_with_spin_orbit_eV": 1.77}, "structure": {"cell": {"a": 14.133, "b": 8.848, "c": 7.645, "beta": 113.42}, "sites": [["Pa", "4i", 0.1936, 0, 0.0067], ["Se", "2a", 0, 0, 0], ["Br", "4i", 0.1288, 0, 0.6326], ["Br", "4i", 0.2955, 0, 0.3826], ["Br", "8j", 0.137, 0.3128, 1.0048]], "relaxed_in": "r²SCAN+rVV10", "starting_structure": "a calculated one from the Alexandria database"}, "ground_state": {"method": "r²SCAN+rVV10", "program": "dft", "energy_above_hull_meV_per_atom": 63, "band_gap_eV": 1.35, "band_gap_with_spin_orbit_eV": 1.08, "magnetic_order": "none"}, "notes_on_the_results": {"notes": ["The conduction bands are as low at Γ, to within 0.01 eV.", "The remaining notes are on the crystal's structure and ground state.", "The crystal's relaxation moved far from the starting structure."]}, "run_times": {"this_property": ["HSE06 single point with band energies (11 atoms, 36 k-points, bands at 6 k-points): 2.0 min on 32 vCPUs (Intel Xeon).", "HSE06 single point (11 atoms, 8 k-points): 50 s on 16 vCPUs (Intel Xeon).", "HSE06+SOC single point (11 atoms, 8 k-points): 4.3 min on 16 vCPUs (Intel Xeon).", "Together these used 2.4 vCPU-hours."]}}